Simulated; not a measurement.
{"formula": "Rb6BrF5", "space_group": "C2/m", "property": "Bader charges", "method": {"name": "r²SCAN+rVV10, with Bader's analysis of the density", "program": "our DFT code", "known_error": "In our tests on over 100 crystals, our DFT code's and VASP's mean charges of an element differed by 0.01 e in the median, and by about 0.3 e at most, in perchlorates, where our DFT code's match a calculation with all the electrons."}, "notes": ["A Bader charge is not an oxidation state: in a salt it's usually smaller, and in an alloy it also counts how the atoms share the space.", "Our own script averages the atoms' charges, and gives any maximum of the density on a bond between two like atoms of a non-metal or metalloid to those atoms.", "The remaining notes are on the crystal's structure and ground state.", "The gap of a halide in r²SCAN+rVV10 is typically 25 to 35% too narrow, by our tests."], "structure": {"cell": {"a": 7.187, "b": 12.334, "c": 7.127, "beta": 110.05}, "sites": [["Rb", "4i", 0.2717, 0, 0.7232], ["Rb", "8j", 0.2206, 0.3138, 0.7403], ["Br", "2a", 0, 0, 0], ["F", "2d", 0, 0.5, 0.5], ["F", "4g", 0, 0.3306, 0], ["F", "4h", 0, 0.159, 0.5]], "relaxed_in": "r²SCAN+rVV10", "starting_structure": "a calculated one from the Alexandria database"}, "values": {"mean_charges_e": {"Rb": 0.87, "Br": -0.8, "F": -0.88}, "mean_basin_volumes_Å3": {"Rb": 26.7, "Br": 40.8, "F": 19.1}}, "ground_state": {"method": "r²SCAN+rVV10", "program": "our DFT code", "energy_above_hull_meV_per_atom": 56, "magnetic_order": "none"}, "run_times": {"this_property": ["Our DFT code, r²SCAN+rVV10 single point with Bader charges (12 atoms, 135 k-points): 11 s on 16 vCPUs (Intel Xeon)."]}}